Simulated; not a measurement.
{"formula": "NiV2O6", "space_group": "P4_2/mnm", "property": "phonon spectrum", "method": {"name": "harmonic phonons by finite displacements in r²SCAN+U", "program": "Our DFT code for the forces and phonopy 4.13 for the interpolation, with our own scripts for the force constants and sums", "known_error": "In our tests of r²SCAN, 11 of 136 crystals with a measured structure had an imaginary mode, and in 7 crystals whose lowest mode was at 20i to 73i cm⁻¹, VASP's lay within 9 cm⁻¹ of it."}, "notes": ["The force constants are from frozen waves at 8 distinct wavevectors, on a superlattice that is at least 9 Å across.", "Its magnetic state has less symmetry than its space group, as has any distortion that comes with it, which can split modes, and where it makes two kinds of one named point, the softer is listed.", "The LO–TO splitting is from Born charges and ε∞ found by perturbation theory in our DFT code with PBEsol+U, on the crystal as relaxed in PBEsol+U, with a U of 6.2 eV on Ni and 2.4 eV on V, so the longitudinal modes and the highest frequency are less sure than the rest.", "The optical frequencies at Γ are without the shift of the longitudinal modes.", "The zone's boundary is listed only where a wave doubles the cell.", "The dispersion's lines are in the reciprocal axes of the conventional cell, and run from Γ up to the wave that doubles the primitive cell. A point with * is interpolated, which is least sure for the lowest branches, and can make a real mode imaginary. At ζ = 0 the longitudinal modes have their shift for that direction. On a superlattice under 10 Å across, a low mode with * can be off by half or more, as one was in our test of HfVGe. The moments make some equivalent directions unlike. Each line is only one of those, and its indices don't say which.", "A negative frequency is an imaginary one.", "The remaining notes are on the crystal's structure and ground state.", "In our tests on oxides of divalent Mn or Ni, the gap in r²SCAN with a U was mostly too narrow, by up to 1.8 eV.", "r²SCAN+U can choose the wrong magnetic order, or give one to a crystal that really has none."], "caution": "Some of these results are doubtful; see the notes after them.", "structure": {"cell": {"a": 4.558, "c": 8.483}, "sites": [["Ni", "2a", 0, 0, 0], ["V", "4e", 0, 0, 0.3286], ["O", "4f", 0.315, 0.315, 0], ["O", "8j", 0.2956, 0.2956, 0.3191]], "relaxed_in": "r²SCAN+U (U = 2.4 eV on Ni and 1 eV on V)", "starting_structure": "a calculated one from the Open Quantum Materials Database"}, "values": {"has_imaginary_modes": true, "most_imaginary_frequency_cm-1": -344, "most_imaginary_at": "Z", "highest_frequency_cm-1": 845, "optical_frequencies_at_gamma_cm-1": [-324, -323, -223, -222, 120, 134, 156, 175, 175, 192, 192, 211, 217, 242, 242, 272, 272, 298, 299, 319, 327, 327, 335, 348, 361, 361, 438, 438, 445, 446, 452, 452, 469, 469, 469, 474, 484, 513, 532, 532, 534, 536, 536, 543, 555, 555, 665, 691, 715, 811, 844], "highest_longitudinal_frequency_at_gamma_cm-1": 845, "frequencies_at_zone_boundary_cm-1": {"Z": [-344, -344, -187, -187, 84, 84, 111, 111, 155, 155, 177, 177, 207, 207, 224, 224, 235, 235, 291, 291, 302, 302, 328, 328, 344, 344, 358, 358, 442, 442, 451, 451, 460, 460, 467, 467, 478, 478, 489, 489, 515, 515, 539, 539, 541, 541, 557, 557, 674, 674, 708, 708, 837, 837], "A": [-313, -313, -187, -187, 143, 143, 167, 167, 188, 188, 221, 221, 226, 226, 244, 244, 253, 253, 271, 271, 312, 312, 314, 314, 342, 342, 346, 346, 361, 361, 368, 368, 387, 387, 464, 464, 471, 471, 494, 494, 501, 501, 519, 519, 569, 569, 570, 570, 687, 687, 762, 762, 778, 778], "M": [-302, -302, -201, -201, 73, 73, 161, 161, 180, 180, 212, 212, 234, 234, 252, 252, 272, 272, 280, 280, 309, 309, 332, 332, 348, 348, 349, 349, 351, 351, 357, 357, 359, 359, 476, 476, 484, 484, 485, 485, 486, 486, 537, 537, 544, 544, 588, 588, 687, 687, 765, 765, 774, 774], "R": [-276, -276, -194, -194, 124, 124, 171, 171, 194, 194, 201, 201, 210, 210, 240, 240, 256, 256, 272, 272, 291, 291, 328, 328, 352, 352, 370, 370, 400, 400, 401, 401, 426, 426, 433, 433, 473, 473, 498, 498, 511, 511, 535, 535, 544, 544, 600, 600, 681, 681, 772, 772, 780, 780], "X": [-262, -262, -103, -103, -94, -94, 163, 163, 167, 167, 193, 193, 226, 226, 235, 235, 263, 263, 266, 266, 287, 287, 331, 331, 336, 336, 378, 378, 398, 398, 402, 402, 420, 420, 458, 458, 460, 460, 499, 499, 512, 512, 541, 541, 542, 542, 599, 599, 682, 682, 758, 758, 794, 794]}, "dispersion_cm-1": {"(ζ, 0, 0)": {"ζ = 0": [-324, -323, -222, 0, 0, 0, 120, 134, 156, 175, 175, 192, 192, 211, 214, 217, 242, 272, 272, 298, 299, 313, 319, 327, 333, 339, 361, 361, 376, 438, 438, 445, 446, 452, 452, 469, 469, 474, 483, 489, 516, 532, 532, 534, 536, 536, 543, 555, 665, 670, 701, 715, 811, 844], "ζ = 1/4*": [-308, -265, -190, -105, 107, 111, 120, 130, 151, 156, 183, 186, 198, 212, 218, 223, 244, 246, 269, 291, 300, 307, 318, 333, 344, 348, 358, 359, 397, 419, 423, 428, 436, 446, 457, 462, 463, 465, 484, 491, 506, 526, 528, 528, 545, 548, 570, 586, 671, 696, 706, 730, 801, 834], "ζ = 1/2": [-262, -262, -103, -103, -94, -94, 163, 163, 167, 167, 193, 193, 226, 226, 235, 235, 263, 263, 266, 266, 287, 287, 331, 331, 336, 336, 378, 378, 398, 398, 402, 402, 420, 420, 458, 458, 460, 460, 499, 499, 512, 512, 541, 541, 542, 542, 599, 599, 682, 682, 758, 758, 794, 794]}, "(ζ, ζ, 0)": {"ζ = 0": [-324, -323, -223, 0, 0, 0, 120, 134, 156, 175, 175, 192, 192, 211, 217, 220, 242, 272, 272, 298, 299, 317, 320, 327, 334, 343, 360, 361, 381, 438, 438, 445, 446, 452, 452, 469, 469, 474, 483, 486, 514, 532, 532, 534, 536, 536, 543, 555, 665, 682, 702, 716, 811, 845], "ζ = 1/4*": [-302, -266, -170, -118, 69, 102, 111, 151, 164, 185, 201, 210, 214, 231, 232, 247, 252, 254, 255, 275, 293, 295, 299, 327, 330, 342, 349, 366, 390, 394, 407, 422, 423, 430, 445, 449, 470, 472, 483, 491, 508, 526, 539, 541, 542, 542, 578, 590, 660, 701, 721, 757, 791, 823], "ζ = 1/2": [-302, -302, -201, -201, 73, 73, 161, 161, 180, 180, 212, 212, 234, 234, 252, 252, 272, 272, 280, 280, 309, 309, 332, 332, 348, 348, 349, 349, 351, 351, 357, 357, 359, 359, 476, 476, 484, 484, 485, 485, 486, 486, 537, 537, 544, 544, 588, 588, 687, 687, 765, 765, 774, 774]}, "(0, 0, ζ)": {"ζ = 0": [-324, -323, -223, -222, 0, 0, 0, 134, 156, 175, 175, 192, 192, 211, 217, 242, 242, 272, 272, 295, 298, 319, 327, 327, 335, 348, 361, 361, 438, 438, 445, 446, 450, 452, 469, 469, 469, 474, 484, 513, 531, 532, 534, 536, 536, 539, 555, 555, 665, 666, 691, 715, 822, 844], "ζ = 1/4*": [-335, -335, -204, -204, 45, 45, 93, 140, 146, 146, 177, 180, 207, 207, 234, 234, 250, 253, 271, 287, 288, 322, 327, 327, 345, 354, 354, 356, 440, 440, 451, 452, 452, 452, 467, 472, 473, 478, 479, 504, 522, 522, 536, 540, 540, 541, 556, 556, 669, 670, 696, 714, 827, 843], "ζ = 1/2": [-344, -344, -187, -187, 84, 84, 111, 111, 155, 155, 177, 177, 207, 207, 224, 224, 235, 235, 291, 291, 302, 302, 328, 328, 344, 344, 358, 358, 442, 442, 451, 451, 460, 460, 467, 467, 478, 478, 489, 489, 515, 515, 539, 539, 541, 541, 557, 557, 674, 674, 708, 708, 837, 837]}}, "density_of_states": {"bin_width_cm-1": 50, "percent_of_modes": [0, 2, 3, 8, 10, 7, 9, 8, 8, 10, 9, 5, 0, 4, 2, 4, 2], "percent_imaginary": 7.9}, "mean_frequency_cm-1": null, "zero_point_energy_meV_per_atom": null, "vibrational_entropy_J_per_K_mol_atoms": null, "isochoric_heat_capacity_J_per_K_mol_atoms": null}, "ground_state": {"method": "r²SCAN+U", "program": "our DFT code", "energy_above_hull_meV_per_atom": 95, "magnetic_order": "antiferromagnetic"}, "notes_on_the_results": {"notes": ["There are imaginary modes at 8 of the 8 wavevectors that were calculated. The lowest calculated mode is 344i cm⁻¹ at Z. It has 65% of its kinetic energy on V and 33% on O, and moves the atoms mostly perpendicular to c. V moves furthest. So the crystal, as calculated, would distort at 0 K.", "The sums over the modes don't count as values, since they need every mode to be real. With every imaginary mode, which is 7.9% of all, taken as a real one of the same size, the sums over the zone give a mean frequency of 384 cm⁻¹, a zero-point energy of 71.5 meV per atom, and at 298 K an entropy of 16.6 and a heat capacity of 18.5 J/(K·mol of atoms). The lowest gap in the spectrum runs from 601 to 659 cm⁻¹.", "The forces are those of its calculated antiferromagnetic order at 0 K.", "The remaining notes are on the crystal's structure and ground state.", "Another structure of this formula, a measured one (COD 2002496) in space group P-1, lies 94 meV per atom below the crystal."]}, "run_times": {"this_property": ["Our DFT code, r²SCAN+U single point, 132 runs (spin-polarised): from 97 s (36 atoms, 192 k-points) to 18 min (72 atoms, 96 k-points) on 16 vCPUs, summing to 16 h.", "Our DFT code, PBEsol+U single point (36 atoms, 45 k-points, spin-polarised): 93 s on 4 vCPUs (Intel Xeon).", "Our DFT code, PBEsol+U single point, 2 runs (36 atoms, spin-polarised): 24 s (108 k-points) and 37 s (128 k-points) on 16 vCPUs (Intel Xeon).", "Our DFT code, PBEsol+U relaxation (36 atoms, 60 k-points, spin-polarised, 13 steps): 43 s on 16 vCPUs (AMD EPYC).", "Our DFT code, PBEsol+U single point with band energies, 2 runs (36 atoms, 108 k-points, spin-polarised): 34 s (bands at 11 k-points) and 2.0 min (bands at 102 k-points) on 16 vCPUs (Intel Xeon).", "Our DFT code, PBEsol+U DFPT permittivity and Born charges with their ground state (36 atoms, 72 k-points, further k-points of its own for the field's response, spin-polarised): 5.4 min on 16 vCPUs (Intel Xeon).", "phonopy, phonon spectrum and thermal properties from given force constants (18 atoms): 10 s on 4 vCPUs (Intel Xeon).", "phonopy, phonon density of states from given force constants (18 atoms): 3 s on 4 vCPUs (Intel Xeon).", "phonopy, phonon dispersion from given force constants (18 atoms): 2 s on 4 vCPUs (Intel Xeon).", "Together these used 260 vCPU-hours."]}}